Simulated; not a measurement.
{"formula": "HoCoGa", "space_group": "Pnma", "property": "surface energy and work function", "of": {"face": "(1 0 1)", "termination": "Ho, with Ga at 0.13 Å beneath it as cut"}, "method": {"name": "r²SCAN on a slab", "program": "our DFT code", "known_error": "In our r²SCAN tests on four faces of Fe and Ni, work functions were 0.25 to 1.0 eV too low, and Fe's mean surface energy matched measurement; other magnets' are untested."}, "notes": ["The slab was started in the crystal's magnetic order, and no other was tried at the face.", "The surface stress is rough: in our test on one face of a metal, it went from 0.8 to 1.9 N/m with the mesh and the thickness.", "The moments are sizes, for each element's outermost atoms, however deep those lie. Each is within a sphere whose radius is about 0.4 of its atom's shortest bond, so a change in that bond at the face changes the value by that alone.", "The cut breaks 13.9 Ho–Ga (3.05 to 3.10 Å), 13.9 Ho–Ho (3.45 to 3.65 Å), 4.6 Co–Ga (2.45 Å) and 4.6 Ho–Co (2.93 Å) bonds per nm², for the two new faces together.", "The slab is bare and stoichiometric. A learned potential (PET-OMat) chose its cut and starting positions, from which r²SCAN relaxed it. A reconstruction may have been missed, and no other thickness was tried.", "The remaining notes are on the crystal's structure and ground state.", "Ho is calculated as trivalent, with its 4f electrons held in the core, so their moment and levels are left out. Its PAW file is pslibrary's, regenerated with an added f projector that was set by agreement with VASP.", "r²SCAN puts the magnetic metals Cr, Fe and Co too low in energy beside many of their compounds, so one that has been made can seem unstable, most of all where that element is among its competing phases.", "r²SCAN can give a metal moments that are too large, or that the real one lacks, and can choose the wrong order."], "caution": "The crystal's structure or ground state is in some doubt; see the notes after the results.", "values": {"surface_energy_J_per_m2": 1.22, "work_function_eV": 3.17, "tensile_surface_stress_averaged_over_directions_N_per_m": 1.4, "outer_atoms_move_out_from_slab_middle_A": {"Ho": -0.12}, "moment_within_spheres_of_topmost_atoms_μB": {"Co": 1.43}, "their_moment_within_spheres_in_the_crystal_μB": {"Co": 1.4}}, "structure": {"cell": {"a": 7.143, "b": 4.395, "c": 6.767}, "sites": [["Ho", "4c", 0.0219, 0.25, 0.195], ["Co", "4c", 0.3461, 0.25, 0.9304], ["Ga", "4c", 0.1945, 0.25, 0.6055]], "relaxed_in": "r²SCAN", "starting_structure": "a calculated one from the Materials Project", "slab": {"atoms": 36, "thickness_A": 14.7, "surface_cell": {"a": 4.39, "b": 9.84, "gamma": 90.0}}}, "ground_state": {"method": "r²SCAN", "program": "our DFT code", "energy_above_hull_meV_per_atom": 19, "magnetic_order_without_4f_moments": "antiferromagnetic"}, "notes_on_the_results": {"notes": ["The remaining notes are on the crystal's structure and ground state.", "Learned potentials relaxed some other structures of this formula and put them higher, and DFT didn't calculate them, so one may still be lower."]}, "run_times": {"this_property": ["The learned potential PET-OMat, first guess at the structure, which DFT may not use (12 atoms): 13 s on 4 vCPUs (AMD EPYC).", "The learned potential PET-OMat, screening and relaxations of candidate slabs, 3 runs (at most 96 atoms): from 44 s (1 face) to 5.3 min (15 faces) on 16 vCPUs (AMD EPYC), summing to 6.9 min.", "Our DFT code, r²SCAN relaxation in a fixed cell, 3 runs (spin-polarised, cell with vacuum): from 72 s (24 atoms, 54 k-points, 5 steps) to 2.6 min (24 atoms, 54 k-points, 6 steps) on 16 vCPUs (AMD EPYC), summing to 5.8 min.", "Our DFT code, r²SCAN single point, 6 runs (spin-polarised): from 75 s (12 atoms, 1,040 k-points) to 3.6 min (36 atoms, 78 k-points, cell with vacuum) on 16 vCPUs (AMD EPYC), summing to 13 min.", "Together these used 6.9 vCPU-hours.", "These runs were for 3 cuts of its faces together."]}}